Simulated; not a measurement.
{"formula": "Na3P3O6N3H3·H2O", "space_group": "C2", "property": "dielectric response", "method": {"name": "r²SCAN perturbation theory, at 0 K", "program": "dft"}, "notes": ["Harmonic stretches of bonds to H lie several per cent above the real ones.", "Any group that turns in the real crystal, and would add to the static permittivity, is held here in one orientation.", "The indices and the reflectance, at normal incidence, hold well below the gap and above the vibrations, and the polarisability is by Clausius and Mossotti's relation. A single permittivity is a mean over directions, and the single index and the reflectance follow from the mean electronic permittivity. The principal indices are listed lowest first, and the birefringence is their spread.", "Tensors have x along a and y in the plane of a and b, and a Born tensor is that of the atom at its site's listed position, with a row for each direction of the field. An element's sites are numbered in the structure's order.", "The listed frequencies are harmonic, at Γ and transverse, with each degenerate set given once. Stability away from Γ wasn't calculated.", "The static permittivity is for a cell that keeps its shape, so it leaves out any part from a piezoelectric strain.", "The remaining notes are on the crystal's structure and ground state.", "The gap in r²SCAN is typically 20 to 30% too narrow, by our tests."], "values": {"static_permittivity": 5.77, "electronic_permittivity": 2.43, "ionic_permittivity": 3.34, "refractive_index": 1.56, "principal_refractive_indices": [1.551, 1.563, 1.566], "birefringence": 0.015, "reflectance_below_the_gap": 0.048, "electronic_polarisability_Å3_per_formula_unit": 17.1, "static_permittivity_tensor": [[6.84, 0, 0.09], [0, 5.26, 0], [0.09, 0, 5.22]], "electronic_permittivity_tensor": [[2.45, 0, -0.01], [0, 2.44, 0], [-0.01, 0, 2.41]], "born_charges_e": [{"site": "Na1", "mean": 1.13, "tensor": [[1.3, 0, -0.03], [0, 1.21, 0], [0.01, 0, 0.88]]}, {"site": "Na2", "mean": 1.13, "tensor": [[1.31, 0, -0.01], [0, 1.22, 0], [0.02, 0, 0.88]]}, {"site": "Na3", "mean": 1.15, "tensor": [[1.19, -0.01, 0], [-0.01, 1.03, 0], [0, -0.02, 1.22]]}, {"site": "Na4", "mean": 1.16, "tensor": [[1.12, -0.07, -0.06], [-0.13, 1.1, 0.01], [-0.01, -0.04, 1.28]]}, {"site": "P1", "mean": 2.9, "tensor": [[2.86, 0.03, -0.01], [-0.28, 3.05, 0.1], [-0.14, 0.12, 2.79]]}, {"site": "P2", "mean": 2.91, "tensor": [[2.86, 0.02, 0], [0.39, 3.16, -0.09], [-0.06, -0.06, 2.72]]}, {"site": "P3", "mean": 2.95, "tensor": [[3.07, -0.05, -0.06], [-0.01, 2.92, 0.04], [0.37, 0.08, 2.85]]}, {"site": "O1", "mean": -1.18, "tensor": [[-0.88, 0, -0.03], [0, -1.17, 0], [0.02, 0, -1.49]]}, {"site": "O2", "mean": -1.24, "tensor": [[-0.96, 0, -0.11], [0, -1.11, 0], [-0.03, 0, -1.64]]}, {"site": "O3", "mean": -1.58, "tensor": [[-1.64, -0.34, -0.02], [-0.39, -1.76, -0.39], [-0.06, -0.49, -1.34]]}, {"site": "O4", "mean": -1.55, "tensor": [[-1.55, 0.3, -0.01], [0.36, -1.81, 0.4], [-0.05, 0.46, -1.3]]}, {"site": "O5", "mean": -1.44, "tensor": [[-2.14, 0.03, 0.03], [0.01, -1.13, 0], [-0.25, -0.01, -1.03]]}, {"site": "O6", "mean": -1.43, "tensor": [[-1.87, 0.17, 0.29], [0.44, -1.25, -0.13], [0.35, -0.05, -1.17]]}, {"site": "O7", "mean": -1.48, "tensor": [[-1.5, -0.02, 0.23], [-0.01, -1.02, 0.09], [0.26, 0.13, -1.92]]}, {"site": "O8", "mean": -1.41, "tensor": [[-1.78, -0.12, 0.31], [-0.36, -1.15, 0.12], [0.42, 0.06, -1.31]]}, {"site": "N1", "mean": -1.59, "tensor": [[-1.39, -0.02, -0.26], [-0.05, -2.15, -0.07], [-0.11, -0.06, -1.23]]}, {"site": "N2", "mean": -1.57, "tensor": [[-1.25, 0.26, -0.04], [0.14, -1.66, 0.32], [-0.12, 0.3, -1.8]]}, {"site": "N3", "mean": -1.55, "tensor": [[-1.18, -0.22, -0.08], [-0.1, -1.57, -0.27], [-0.14, -0.24, -1.89]]}, {"site": "H1", "mean": 0.67, "tensor": [[0.33, -0.02, 0.05], [0.03, 0.64, -0.54], [-0.04, -0.47, 1.04]]}, {"site": "H2", "mean": 0.64, "tensor": [[0.32, -0.02, 0.02], [-0.07, 0.71, 0.44], [-0.06, 0.42, 0.88]]}, {"site": "H3", "mean": 0.46, "tensor": [[0.9, -0.06, 0.12], [-0.05, 0.11, 0], [0.02, 0.01, 0.37]]}, {"site": "H4", "mean": 0.44, "tensor": [[0.69, -0.14, -0.19], [-0.09, 0.37, 0.16], [-0.2, 0.16, 0.25]]}, {"site": "H5", "mean": 0.4, "tensor": [[0.58, 0.08, -0.22], [0.04, 0.34, -0.14], [-0.21, -0.15, 0.27]]}], "infrared_active_frequencies_cm-1": [57, 82, 92, 93, 102, 102, 107, 115, 120, 129, 129, 136, 137, 140, 142, 144, 145, 149, 153, 157, 159, 169, 173, 178, 178, 189, 198, 199, 200, 213, 214, 223, 227, 235, 236, 237, 255, 260, 267, 297, 298, 305, 306, 309, 315, 324, 326, 327, 331, 366, 374, 378, 381, 384, 386, 476, 477, 500, 502, 503, 509, 521, 523, 532, 539, 542, 545, 577, 598, 613, 615, 620, 638, 654, 663, 666, 698, 780, 807, 812, 821, 822, 831, 832, 836, 870, 874, 885, 915, 943, 952, 953, 961, 1033, 1036, 1052, 1058, 1099, 1108, 1187, 1189, 1191, 1195, 1209, 1229, 1290, 1331, 1348, 1349, 1367, 1373, 1661, 1682, 3293, 3296, 3300, 3308, 3344, 3359, 3363, 3368, 3404, 3422], "permittivity_that_each_adds": [0.06, 0.09, 0.01, 0.38, 0.09, 0.05, 0.11, 0.07, 0.05, 0.09, 0.08, 0.02, 0.0, 0.0, 0.08, 0.05, 0.0, 0.02, 0.0, 0.04, 0.1, 0.09, 0.03, 0.02, 0.06, 0.04, 0.11, 0.33, 0.1, 0.0, 0.05, 0.03, 0.04, 0.02, 0.01, 0.05, 0.01, 0.0, 0.0, 0.01, 0.0, 0.01, 0.01, 0.03, 0.01, 0.01, 0.01, 0.0, 0.0, 0.01, 0.01, 0.01, 0.02, 0.0, 0.0, 0.01, 0.0, 0.02, 0.03, 0.08, 0.0, 0.02, 0.0, 0.05, 0.04, 0.01, 0.0, 0.02, 0.0, 0.0, 0.02, 0.02, 0.03, 0.01, 0.05, 0.0, 0.01, 0.0, 0.01, 0.0, 0.0, 0.02, 0.01, 0.0, 0.0, 0.0, 0.0, 0.01, 0.01, 0.05, 0.03, 0.01, 0.02, 0.0, 0.03, 0.03, 0.0, 0.01, 0.0, 0.0, 0.04, 0.01, 0.0, 0.04, 0.0, 0.0, 0.0, 0.01, 0.0, 0.0, 0.0, 0.0, 0.0, 0.0, 0.01, 0.0, 0.0, 0.0, 0.0, 0.0, 0.01, 0.0, 0.0], "other_optical_frequencies_cm-1": [], "highest_polar_longitudinal_frequency_cm-1": 3434}, "structure": {"cell": {"a": 9.814, "b": 12.214, "c": 7.627, "beta": 104.12}, "sites": [["Na", "2a", 0, 0, 0], ["Na", "2a", 0, 0.3001, 0], ["Na", "4c", 0.12, 0.1569, 0.3839], ["Na", "4c", 0.2244, 0.4468, 0.4306], ["P", "4c", 0.1386, 0.5338, 0.8076], ["P", "4c", 0.1451, 0.7758, 0.8291], ["P", "4c", 0.2293, 0.1463, 0.8431], ["O", "2b", 0, 0.3017, 0.5], ["O", "2b", 0, 0.9911, 0.5], ["O", "4c", 0.0186, 0.4523, 0.7657], ["O", "4c", 0.032, 0.8619, 0.792], ["O", "4c", 0.0787, 0.1488, 0.8541], ["O", "4c", 0.224, 0.2937, 0.2368], ["O", "4c", 0.2355, 0.6353, 0.3368], ["O", "4c", 0.2363, 0.0143, 0.2687], ["N", "4c", 0.0708, 0.6575, 0.7418], ["N", "4c", 0.192, 0.7593, 0.0551], ["N", "4c", 0.1916, 0.5385, 0.0345], ["H", "4c", 0.0101, 0.9427, 0.6059], ["H", "4c", 0.0226, 0.3506, 0.6052], ["H", "4c", 0.0368, 0.6585, 0.2972], ["H", "4c", 0.1246, 0.7958, 0.1207], ["H", "4c", 0.1168, 0.507, 0.0929]], "relaxed_in": "r²SCAN", "starting_structure": "a measured one from the Crystallography Open Database"}, "ground_state": {"method": "r²SCAN", "program": "dft", "energy_above_hull_meV_per_atom": 27, "magnetic_order": "none"}, "notes_on_the_results": {"notes": ["Of the 3.34 that the ions add to the mean permittivity, 0.38 comes from the vibration at 93 cm⁻¹ (kinetic energy 50% Na, 25% O and 17% P) and 0.33 from that at 199 cm⁻¹ (68% Na and 23% O). The polar vibrations' mean frequency, weighted by what each adds and taken over inverse squares, is 152 cm⁻¹. That leaves out those under 82 cm⁻¹, which together add only 0.06.", "The lowest optical vibration's kinetic energy is 41% O, 38% Na and 14% P, and the highest one's 92% H."], "on_the_method": {"known_error": "In our tests against measurements, in r²SCAN, electronic permittivities of main-group and closed-shell compounds were typically 4% too high (65 crystals), and static ones under 20 were 4% off (85, mostly measured at room temperature), but no tested crystal was molecular or hydrogen-bonded."}}, "run_times": {"this_property": ["r²SCAN DFPT Γ-point phonons, permittivity and Born charges with their ground state (42 atoms, 3×3×3 k-mesh, further k-points of its own for the field's response): 4.5 min on 16 vCPUs (Intel Xeon)."]}}